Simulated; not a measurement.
{"formula": "SrYNi2As2", "space_group": "P-3m1", "property": "Bader charges", "method": {"name": "r²SCAN, with Bader's analysis of the density", "program": "our DFT code", "known_error": "In our tests on over 100 crystals, our DFT code's and VASP's mean charges of an element differed by 0.01 e in the median, and by about 0.3 e at most, in perchlorates, where our DFT code's match a calculation with all the electrons."}, "notes": ["A Bader charge is not an oxidation state: in a salt it's usually smaller, and in an alloy it also counts how the atoms share the space.", "Our own script averages the atoms' charges, and gives any maximum of the density on a bond between two like atoms of a non-metal or metalloid to those atoms.", "Electrons between the atoms, as in an electride, count as an atom's unless the density has a maximum there."], "values": {"mean_charges_e": {"Sr": 1.39, "Y": 1.78, "Ni": -0.41, "As": -1.17}, "mean_basin_volumes_Å3": {"Sr": 18.8, "Y": 14.9, "Ni": 17.1, "As": 25.4}}, "structure": {"cell": {"a": 4.049, "c": 8.356}, "sites": [["Sr", "1a", 0, 0, 0], ["Y", "1b", 0, 0, 0.5], ["Ni", "2d", "1/3", "2/3", 0.2756], ["As", "2d", "1/3", "2/3", 0.7331]], "relaxed_in": "r²SCAN", "starting_structure": "a calculated one from the Alexandria database"}, "ground_state": {"method": "r²SCAN", "program": "our DFT code", "energy_above_hull_meV_per_atom": 9, "magnetic_order": "none"}, "run_times": {"this_property": ["Our DFT code, r²SCAN single point with Bader charges (6 atoms, 882 k-points): 20 s on 4 vCPUs (AMD EPYC)."]}}